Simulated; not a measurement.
{"formula": "Sr2CrSnO6", "space_group": "C2/m", "property": "phonon spectrum", "method": {"name": "harmonic phonons by finite displacements in r²SCAN+U", "program": "Our DFT code for the forces and phonopy 4.13 for the interpolation, with our own scripts for the force constants and sums", "known_error": "In our tests of r²SCAN, 11 of 136 crystals with a measured structure had an imaginary mode, and in 7 crystals whose lowest mode was at 20i to 73i cm⁻¹, VASP's lay within 9 cm⁻¹ of it."}, "notes": ["The force constants are from frozen waves at 6 distinct wavevectors, on a superlattice that is at least 11 Å across.", "The LO–TO splitting is from Born charges and ε∞ found by perturbation theory in our DFT code with PBEsol+U, on the crystal as relaxed in PBEsol+U, with a U of 2.8 eV on Cr, so the longitudinal modes and the highest frequency are less sure than the rest.", "The zone's boundary is listed only where a wave doubles the cell.", "The dispersion's lines are in the reciprocal axes of the conventional cell, and run from Γ up to the wave that doubles the primitive cell. A point with * is interpolated, which is least sure for the lowest branches, and can make a real mode imaginary. At ζ = 0 the longitudinal modes have their shift for that direction.", "A negative frequency is an imaginary one.", "Wavevectors q are in the reciprocal axes of the conventional cell.", "The values leave out spin–orbit coupling.", "The remaining notes are on the crystal's structure and ground state.", "r²SCAN+U can choose the wrong magnetic order, or give one to a crystal that really has none.", "With a U, an order of the d orbitals can distort a crystal far more than it really does."], "caution": "Some of these results are doubtful; see the notes after them.", "values": {"has_imaginary_modes": true, "most_imaginary_frequency_cm-1": -25, "most_imaginary_at": "q = (1, 0, 0)", "highest_frequency_cm-1": 793, "optical_frequencies_at_gamma_cm-1": [55, 65, 140, 142, 143, 148, 154, 167, 186, 225, 242, 242, 279, 280, 316, 360, 370, 378, 379, 409, 430, 486, 555, 582, 601, 609, 791], "frequencies_at_zone_boundary_cm-1": {"q = (1, 0, 0)": [-25, 92, 102, 123, 123, 141, 153, 156, 165, 191, 213, 240, 244, 246, 258, 292, 293, 296, 310, 333, 399, 423, 459, 478, 491, 575, 585, 598, 704, 773], "q = (0, 0, 1/2)": [76, 101, 101, 111, 119, 131, 151, 168, 169, 199, 203, 214, 226, 243, 274, 277, 308, 338, 346, 350, 370, 396, 445, 467, 496, 506, 567, 627, 770, 774], "q = (1, 0, 1/2)": [78, 92, 103, 114, 119, 122, 150, 177, 182, 196, 201, 210, 228, 250, 280, 282, 299, 329, 338, 356, 368, 380, 453, 473, 490, 507, 573, 625, 772, 775], "q = (1/2, 1/2, 0)": [81, 100, 107, 117, 125, 127, 166, 175, 176, 204, 213, 233, 248, 251, 257, 269, 308, 313, 366, 369, 370, 381, 432, 452, 501, 509, 589, 625, 769, 773], "q = (1/2, 1/2, 1/2)": [90, 102, 106, 113, 114, 125, 138, 162, 169, 184, 240, 253, 261, 266, 278, 278, 306, 314, 327, 364, 411, 417, 432, 482, 544, 576, 589, 595, 723, 754]}, "dispersion_cm-1": {"(ζ, 0, 0)": {"ζ = 0": [0, 0, 0, 55, 65, 140, 142, 143, 148, 167, 174, 186, 225, 242, 245, 279, 312, 322, 360, 370, 379, 409, 430, 440, 486, 555, 582, 607, 709, 791], "ζ = 1/2*": [-11, 74, 98, 119, 124, 125, 143, 149, 151, 161, 184, 230, 237, 248, 249, 275, 292, 317, 328, 345, 396, 420, 445, 454, 489, 550, 577, 599, 721, 790], "ζ = 1": [-25, 92, 102, 123, 123, 141, 153, 156, 165, 191, 213, 240, 244, 246, 258, 292, 293, 296, 310, 333, 399, 423, 459, 478, 491, 575, 585, 598, 704, 773]}, "(0, ζ, 0)": {"ζ = 0": [0, 0, 0, 55, 65, 140, 142, 148, 154, 156, 167, 186, 237, 242, 271, 280, 316, 332, 370, 378, 379, 409, 412, 430, 486, 555, 601, 609, 694, 791], "ζ = 1/2*": [82, 97, 110, 118, 127, 139, 157, 162, 181, 193, 202, 233, 238, 268, 282, 286, 290, 315, 335, 367, 386, 399, 443, 450, 505, 547, 577, 607, 754, 774], "ζ = 1": [-25, 92, 102, 123, 123, 141, 153, 156, 165, 191, 213, 240, 244, 246, 258, 292, 293, 296, 310, 333, 399, 423, 459, 478, 491, 575, 585, 598, 704, 773]}, "(0, 0, ζ)": {"ζ = 0": [0, 0, 0, 55, 65, 140, 142, 143, 148, 156, 172, 186, 225, 242, 262, 279, 311, 332, 360, 375, 379, 409, 430, 443, 486, 555, 582, 607, 709, 791], "ζ = 1/4*": [62, 63, 102, 106, 120, 127, 134, 141, 158, 160, 172, 212, 225, 236, 278, 293, 310, 324, 338, 367, 376, 417, 432, 455, 489, 526, 575, 621, 731, 791], "ζ = 1/2": [76, 101, 101, 111, 119, 131, 151, 168, 169, 199, 203, 214, 226, 243, 274, 277, 308, 338, 346, 350, 370, 396, 445, 467, 496, 506, 567, 627, 770, 774]}}, "density_of_states": {"bin_width_cm-1": 40, "percent_of_modes": [0, 2, 12, 10, 10, 8, 8, 9, 6, 6, 3, 6, 3, 3, 4, 3, 0, 0, 3, 3], "percent_imaginary": "<0.1"}, "mean_frequency_cm-1": null, "zero_point_energy_meV_per_atom": null, "vibrational_entropy_J_per_K_mol_atoms": null, "isochoric_heat_capacity_J_per_K_mol_atoms": null}, "structure": {"cell": {"a": 9.666, "b": 5.528, "c": 5.58, "beta": 124.83}, "sites": [["Sr", "4i", 0.2509, 0, 0.7535], ["Cr", "2a", 0, 0, 0], ["Sn", "2d", 0, 0.5, 0.5], ["O", "4i", 0.2466, 0, 0.298], ["O", "8j", 0.0268, 0.241, 0.7879]], "relaxed_in": "r²SCAN+U (U = 1 eV on Cr)", "starting_structure": "a calculated one from the Alexandria database"}, "ground_state": {"method": "r²SCAN+U", "program": "our DFT code", "energy_above_hull_meV_per_atom": 51, "magnetic_order": "ferromagnetic"}, "notes_on_the_results": {"notes": ["There are imaginary modes at 1 of the 6 wavevectors that were calculated. The lowest calculated mode is 25i cm⁻¹ at the zone-boundary point q = (1, 0, 0). It has 64% of its kinetic energy on O and 36% on Sr. O moves furthest. So the crystal would distort at 0 K, unless zero-point motion prevents it. Heat can make such a structure stable, which harmonic phonons can't show.", "The optical frequencies at Γ are without the shift of the longitudinal modes, which takes none above the highest.", "The sums over the modes don't count as values, since they need every mode to be real. With every imaginary mode taken as a real one of the same size, the sums over the zone give a mean frequency of 319 cm⁻¹, a zero-point energy of 59.2 meV per atom, and at 298 K an entropy of 21.8 and a heat capacity of 20.0 J/(K·mol of atoms). The lowest gap in the spectrum runs from 631 to 694 cm⁻¹.", "The forces are those of its calculated ferromagnetic order at 0 K.", "Its d or f orbitals are ordered, and how its modes split depends on which of their states the search found.", "The remaining notes are on the crystal's structure and ground state.", "The crystal's relaxation began in space group Fm-3m with 10 atoms in the primitive cell, and didn't keep that symmetry.", "In our tests on oxides of tetravalent or pentavalent Cr, so narrow a gap in r²SCAN with a U was typically a quarter of HSE06's. So it may be several times too narrow, though the only one that we could set against measurement was too wide."]}, "run_times": {"this_property": ["Our DFT code, r²SCAN+U single point, 85 runs (spin-polarised): from 34 s (20 atoms, 240 k-points) to 4.6 min (40 atoms, 120 k-points) on 16 vCPUs, summing to 4.0 h.", "Our DFT code, PBEsol+U single point, 14 runs (20 atoms, spin-polarised): from 14 s (24 k-points, light settings) to 41 s (32 k-points) on 4 vCPUs (AMD EPYC), summing to 5.3 min.", "Our DFT code, PBEsol+U single point, 2 runs (spin-polarised): 17 s (10 atoms, 7×7×7 k-mesh) and 34 s (20 atoms, 192 k-points) on 16 vCPUs (AMD EPYC).", "Our DFT code, PBEsol+U search for the lowest filling of the orbitals, 3 runs (20 atoms, spin-polarised, light settings): from 14 s (12 k-points) to 2.9 min (15 k-points) on 4 vCPUs (AMD EPYC), summing to 6.0 min.", "Our DFT code, PBEsol+U relaxation, 4 runs (20 atoms, spin-polarised): from 22 s (96 k-points, 2 steps) to 69 s (96 k-points, 8 steps) on 16 vCPUs (AMD EPYC), summing to 2.7 min.", "Our DFT code, PBEsol+U single point with band energies, 2 runs (10 atoms, 7×7×7 k-mesh, spin-polarised): 20 s (bands at 37 k-points) and 23 s (bands at 507 k-points) on 16 vCPUs (AMD EPYC).", "Our DFT code, PBEsol+U DFPT permittivity and Born charges with their ground state (10 atoms, 7×7×7 k-mesh, further k-points of its own for the field's response, spin-polarised): 4.4 min on 16 vCPUs (AMD EPYC).", "phonopy, phonon spectrum and thermal properties from given force constants (10 atoms): 6 s on 4 vCPUs (AMD EPYC).", "phonopy, phonon density of states from given force constants (10 atoms): 3 s on 4 vCPUs (AMD EPYC).", "phonopy, phonon dispersion from given force constants (10 atoms): 1 s on 4 vCPUs (AMD EPYC).", "Together these used 68 vCPU-hours."]}}